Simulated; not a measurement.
{"formula": "ScNbO4", "space_group": "P2/c", "property": "point defect", "of": {"defect": "interstitial H"}, "method": {"name": "r²SCAN supercell at one k-point, searched from several starting structures in PBEsol, corrected for its size, and set against HSE06's band edges, with the energies of the states that are stable or nearly so from a larger supercell of 240 atoms", "program": "VASP 6.6.1, with our DFT code for the band edges and the permittivity, and pydefect 0.10.1 for the correction", "known_error": "This sort of defect wasn't checked systematically, but donors' levels deeper than 0.1 eV were 0.4 eV from measured ones on average, and anion vacancies' 0.6 eV; formation energies were 0.5 eV off for Schottky and Frenkel pairs, nearly all in halides, and a like calculation of neutral oxygen vacancies was 0.8 eV off; those tests had no larger supercell."}, "notes": ["Charges from +1 to −3 were calculated, in a supercell of 96 atoms whose images lie 11.2 Å apart. There, at one mean-value k-point, away from Γ, VASP relaxed 26 defect structures with PBEsol, and then, with r²SCAN, the best at each charge that the defect held. A relaxation stops, often at its first step in the second functional, once it is predicted to gain under 4 meV more in the first or 8 meV in the second, and that gain is counted. One that runs out of steps may have up to 50 meV left. The size correction (after Kumagai and Oba) uses a static permittivity of 19 to 32 by axis.", "Only its likeliest places were calculated, so a lower one may have been missed. Only the nearest neighbours are listed, so longer bonds may be left out. In such a compound of Nb, HSE06's gap may be too wide as well as too narrow, and the levels' depths err with it. The edges' error also passes into the formation energies of charged states, and of those with a shallow or localised carrier.", "The remaining notes are on the crystal's structure and ground state.", "In a wide-gap oxide of Ti, V, Nb, Ta, Mo or W, the gap in r²SCAN is typically 0 to 15% below the measured edge of absorption, by our tests."], "caution": "Some of these results are doubtful; see the notes after them.", "values": {"host_band_gap_eV": 5.13, "stable_charges": [1, 0], "further_charges_may_be_stable": true, "transition_levels": [{"charges": "+1/0", "above_valence_band_eV": 4.36, "below_conduction_band_eV": 0.77, "kind": "electron localised at the defect"}], "formation_energy_with_fermi_level_at_valence_band_top_eV": {"+1": -2.46, "0": 1.9}, "formation_energy_with_fermi_level_in_mid_gap_eV": 0.11, "growth_for_these_energies": {"favours_the_defect": "most", "chemical_potentials_from_elements_at_0_K_eV": {"H": -0.71}, "in_equilibrium_with": ["H₂ gas at 1000 K and 1 bar"]}, "unpaired_electrons": {"+1": 0, "0": 1}, "capture_of_a_carrier": {"charge_before": 0, "captures": "hole", "zero_phonon_line_eV": 4.36, "relaxation_energy_eV": 0.88, "mean_phonon_energy_meV": 84, "huang_rhys_factor": 10.5, "classical_barrier_to_nonradiative_capture_eV": 3.45, "emission_peak_if_radiative_eV": 3.48, "emission_width_at_300_K_eV": 0.66}}, "structure": {"cell": {"a": 4.821, "b": 5.689, "c": 5.093, "beta": 91.08}, "sites": [["Sc", "2e", 0, 0.1824, 0.25], ["Nb", "2f", 0.5, 0.6838, 0.25], ["O", "4g", 0.236, 0.1144, 0.5928], ["O", "4g", 0.2815, 0.3937, 0.0621]], "relaxed_in": "r²SCAN", "starting_structure": "a calculated one from the Materials Project"}, "ground_state": {"method": "r²SCAN", "program": "our DFT code", "energy_above_hull_meV_per_atom": 0, "magnetic_order": "none"}, "notes_on_the_results": {"notes": ["Aligned by the mean electrostatic potential, HSE06's valence-band top lies 0.71 eV below r²SCAN's, and its conduction-band bottom 0.47 eV above r²SCAN's, whose gap is 3.95 eV with the supercell's settings. Unless it is said below, a deep level stays put while those edges move, so its depth changes by that edge's shift.", "With r²SCAN, VASP also relaxed the states that are stable or nearly so in a larger supercell, of 240 atoms whose images lie 15.4 Å apart, and corrected them likewise. That changed their energies by −0.01 eV at +1, +0.02 eV at 0, +0.01 eV at 0 with the electron trapped, 0.00 eV at −1, +0.04 eV at −2 and +0.08 eV at −3. The results include those changes, while the structures, the relaxation that follows a capture and any other state's energy are the first cell's. Counting from the valence-band top, the first cell alone gave (+1/0) at 4.34 eV; (0/−3) at 4.60 eV. Not all of that is settled.", "At the level (+1/0) the electron is localised on a single Nb (one with 6 O neighbours). Its energy is taken from the orbital that it fills, in the distorted cell with that orbital empty, since r²SCAN would spread it out, and moves with the conduction-band bottom from r²SCAN to HSE06.", "At a charge of +1, it has 1 O at 1.02 Å. At a charge of −3, it has 2 Nb at 1.89 to 2.07 Å, 2 O at 2.08 to 2.20 Å and 1 Sc at 2.20 Å, and one O atom has moved 0.9 Å away from it. At a charge of 0 the defect has the localised electron. 76% of its orbital is on one Nb. The Nb's 6 bonds to O, of 1.89 to 2.18 Å, change by between −0.01 and +0.13 Å.", "At a charge of −1 it or the atoms near it can rearrange, but the best such structure that was found misses being stable by 0.13 eV where it comes nearest: it has 1 Nb at 1.75 Å, 1 Sc at 2.02 Å and 2 O at 2.02 to 2.07 Å.", "At a charge of 0 the defect can capture a hole from the valence-band top, which frees 4.36 eV. The atoms then move, by 1.5 amu^½ Å in mass-weighted distance, and give 0.88 eV to phonons, so the emission peaks at 3.48 eV. Of that relaxation, 0.27 eV is the correction for the cell's size, mostly for the ions' polarisation beyond it. The motion and its forces are only those within the cell. By the forces that set off that motion, the phonons' mean energy is 84 meV, and so the Huang–Rhys factor is 10. That makes the band 0.64 eV wide at half its height in the cold, and 0.66 eV at 300 K. The two states' parabolas cross 3.5 eV up, which is the classical barrier to capture without light. Any error in HSE06's gap passes into these energies. Stiff modes rule the phonons' mean energy, so the Huang–Rhys factor is a lower bound. The hole is taken from its band's edge, though by this method it first traps itself in this crystal, by 0.57 eV, which would lower the zero-phonon line by as much. In our tests in GaN, this method's emission peaks were 0.15 to 0.9 eV too low.", "A charge more negative than −1 would be unusual for this defect, and isn't counted. Its last electrons may be trapped on the host's atoms beside it. By this method an electron also traps itself in the perfect crystal, by 0.40 eV, so no more than the rest of its depth binds it to the defect. Whether a charge more negative than 0 is stable isn't known, since that turns on an energy that this method can't give.", "These numbers aren't settled, and are only for information. With the Fermi level at the valence-band top, the formation energy came out at 6.65 eV at a charge of −1, 11.21 eV at −2 and 15.77 eV at −3. Counted from the valence-band top, the runs put the level (0/−3) at 4.62 eV.", "H₂ is taken as no richer than at 1000 K and 1 bar, and all else is at 0 K. Steam and hydrogen's other gaseous compounds are counted only as solids at 0 K, so in a crystal that hydrogen reduces easily the true formation energy is higher. With the Fermi level less than 2.46 eV above the valence-band top its energy is below zero, so it would form until it had pushed the Fermi level back."]}, "run_times": {"this_property": ["Our DFT code, r²SCAN single point (12 atoms, 72 k-points): 7 s on 4 vCPUs (AMD EPYC).", "Our DFT code, HSE06 single point with band energies (12 atoms, 40 k-points, bands at 12 k-points): 70 s on 16 vCPUs (AMD EPYC).", "Our DFT code, r²SCAN single point with band energies (12 atoms, 144 k-points, bands at 4 k-points): 11 s on 4 vCPUs (AMD EPYC).", "Our DFT code, r²SCAN DFPT Γ-point phonons, permittivity and Born charges with their ground state (12 atoms, 72 k-points, further k-points of its own for the field's response): 17 s on 16 vCPUs (AMD EPYC).", "pydefect, finite-size charge corrections, 39 runs: 2 to 4 s each on 4 vCPUs, summing to 92 s.", "Its runs, timed or not, include those on the perfect crystal, and any on an element, but not those behind its hull of competing phases."]}}